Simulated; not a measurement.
{"formula": "RaCrAsO", "space_group": "P4/nmm", "property": "band gap", "method": {"name": "HSE06, without phonons or spin–orbit coupling", "program": "dft", "known_error": "In our tests HSE06 left no gap in two magnets that are measured to have one of about 1 eV or more."}, "notes": ["The calculation keeps the crystal's symmetry, so it could miss a gap that needs orbitals or charges to order, or atoms to pair.", "The remaining notes are on the crystal's structure and ground state.", "Nearly all the compounds of Ra from which the hull is built are copies of like elements' compounds, so a missing competing phase is likelier than usual.", "r²SCAN+rVV10 can give a metal moments that are too large, or that the real one lacks, and can choose the wrong order."], "caution": "The crystal's structure or ground state is in some doubt; see the notes after the results.", "values": {"band_gap_eV": 0.0}, "structure": {"origin_choice": 2, "cell": {"a": 4.399, "c": 10.034}, "sites": [["Ra", "2c", 0.25, 0.25, 0.3671], ["Cr", "2a", 0.75, 0.25, 0], ["As", "2c", 0.25, 0.25, 0.8798], ["O", "2b", 0.75, 0.25, 0.5]], "relaxed_in": "r²SCAN+rVV10", "starting_structure": "a guess, made by putting other elements into another crystal's structure, with its cell estimated from like compounds, by learned potentials and a fit to DFT's volumes"}, "ground_state": {"method": "r²SCAN+rVV10", "program": "dft", "energy_above_hull_meV_per_atom": 393, "band_gap_eV": 0.0, "band_gap_with_spin_orbit_eV": 0.0, "magnetic_order": "ferromagnetic", "kind_of_order_is_decided_in_this_method": false}, "notes_on_the_results": {"notes": ["Neither spin has a gap at the Fermi level in HSE06.", "The remaining notes are on the crystal's structure and ground state.", "The crystal's relaxation moved far from the starting structure.", "The magnetic order is undecided, since the lowest states are too close to rank with confidence."]}, "run_times": {"this_property": ["HSE06 single point with band energies, 2 runs (8 atoms, 72 k-points, bands at 3 k-points, spin-polarised): 25 to 26 s each on 32 vCPUs (AMD EPYC).", "PBEsol+U single point, 2 runs (8 atoms, 16 k-points, spin-polarised): 5 to 6 s each on 4 vCPUs (AMD EPYC).", "PBEsol+U search for the lowest filling of the orbitals (8 atoms, 16 k-points, spin-polarised, light settings): 11 s on 4 vCPUs (AMD EPYC).", "Together these used 29 vCPU-minutes."]}}